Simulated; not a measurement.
{"formula": "Zr3O3N2", "space_group": "Cmcm", "property": "elastic stiffness", "method": {"name": "r²SCAN, from the stresses under strains of about 1% with the atoms relaxed, at 0 K", "program": "dft", "known_error": "In our tests of r²SCAN on semiconductors and insulators without moments, the bulk modulus was typically 6% from the measured one (167 crystals), and the shear modulus 4%, mostly too high (57)."}, "notes": ["The constants are the independent ones, in Voigt's notation, with x along a and y in the plane of a and b.", "The first three moduli are a polycrystal's, as Hill's means of Reuss's and Voigt's bounds, and they give the sound speeds and the Debye temperature. The hydrostatic bulk modulus is a single crystal's, in the limit of zero pressure. The minimum conductivity is Cahill's estimate of what vibrations alone would carry in the same solid fully disordered, at high temperature, and isn't the crystal's.", "An elastically stable crystal can still have unstable vibrations.", "The remaining notes are on the crystal's structure and ground state.", "The gap in r²SCAN is typically 20 to 30% too narrow, by our tests."], "values": {"bulk_modulus_GPa": 184, "shear_modulus_GPa": 74.3, "young_modulus_GPa": 196, "poisson_ratio": 0.32, "elastically_stable": true, "elastic_constants_GPa": {"C11": 303, "C12": 144, "C13": 126, "C22": 317, "C23": 90.6, "C33": 314, "C44": 75.2, "C55": 108, "C66": 33.0}, "density_g_per_cm3": 5.06, "hydrostatic_bulk_modulus_GPa": 183, "bulk_modulus_bounds_GPa": [183, 184], "shear_modulus_bounds_GPa": [67.1, 81.5], "universal_anisotropy_index": 1.1, "bulk_over_shear_modulus": 2.47, "young_moduli_along_x_y_z_GPa": [213, 245, 258], "linear_compressibilities_along_x_y_z_per_TPa": [1.58, 1.86, 2.01], "longitudinal_sound_speed_km_per_s": 7.47, "transverse_sound_speed_km_per_s": 3.83, "mean_sound_speed_km_per_s": 4.29, "debye_temperature_K": 526, "minimum_lattice_thermal_conductivity_W_per_m_K": 1.4}, "structure": {"cell": {"a": 4.048, "b": 10.643, "c": 10.646}, "sites": [["Zr", "4c", 0, 0.1909, 0.25], ["Zr", "8f", 0, 0.1434, 0.5577], ["O", "4c", 0, 0.753, 0.25], ["O", "8f", 0, 0.0436, 0.1156], ["N", "8f", 0, 0.2987, 0.0789]], "relaxed_in": "r²SCAN", "starting_structure": "a calculated one from the Materials Project"}, "ground_state": {"method": "r²SCAN", "program": "dft", "energy_above_hull_meV_per_atom": 7, "magnetic_order": "none"}, "run_times": {"this_property": ["r²SCAN relaxation in a fixed cell for the elastic constants, 7 runs (16 atoms, 80 k-points): from 6 s (2 steps) to 17 s (6 steps) on 16 vCPUs (AMD EPYC), summing to 87 s."]}}